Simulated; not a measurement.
{"material": "YIn₃ on 6H-SiC(0001)", "family": "contacts to silicon carbide", "design": {"semiconductor": "6H-SiC", "face": "(0001)", "contact": "YIn3"}, "name": "YIn₃ on 6H-SiC(0001)", "semiconductor": "6H-SiC", "semiconductor_face": "(0001)", "contact": "YIn3", "contact_structure": "relaxed from COD 1539399", "contact_space_group": "Pm-3m", "spin": "none, so any magnetic order is left out", "terminating_element": null, "segregated_element": null, "method": "Periodic cells of alternating semiconductor and contact, each with two interfaces and its own orientation of the contact, which takes the strain. The learned potential PET-MAD chose each cell's endings and arrangement. Our DFT code then relaxed all but the semiconductor's middle in r²SCAN (PAW, 480 eV). A barrier joins r²SCAN's Fermi level to the bulk's HSE06 band edges through the electrostatic potential in that middle, with spin–orbit coupling in the valence edge. It is the named face's, and the interface energy is the mean of that face's and the opposite one's. The interface energy is against the bulk semiconductor and the strained contact, whose strain energy is the learned potential's, at the chemical potentials given, which are in the middle of any range that is left free, and against the pure element for any added atoms. That with no reservoir has each cell at the potentials that favour it least, of those that the two crystals allow. A relaxation has settled once its forces are under 0.12 eV/Å and the next step promises under 0.03 eV, or once they are under 0.35 eV/Å and two steps have gained under 0.03 eV.", "check_against_measurements": {"summary": "This method failed its comparison with measurements on such contacts. Against 8 published barriers of cleanly laid or reacted contacts on bare 6H-SiC, it was 0.39 eV off (root mean square), and 0.18 eV too high on average. Seven more, on oxygen-covered 3C-SiC, were 0.71 eV too low. Over all 15, the difference between two contacts was 0.51 eV off, which is worse than the 0.41 eV of predicting none, and had the right sign in only 12 of 23 pairs that differ by 0.2 eV or more. Most compounds, and interface energies, are unchecked. The calculated gaps are 0.11 to 0.14 eV under the measured ones in Hara's thesis (Kyoto University). So these values are this method's, and aren't known to be a real contact's.", "properties": {}}, "notes": ["with one cell, the barrier is that of the arrangement found, and another search could give a different one", "on this polar face the barrier is rough, as the potential's slope in the semiconductor's middle is followed in a straight line to the face", "every interface is clean and at 0 K; the search lets the outer 3 to 4 Å of each crystal mix, which for a reactive metal can take up most or all of the contact, as that may be only 11 Å thick", "the search is short and can miss the lowest arrangement, and the barriers have no image lowering or band bending", "the k-mesh is shifted to leave out the zone's centre, so states at a band's very edge aren't sampled; a negative barrier means that the Fermi level lies in the band, and its size is rough", "VASP supplied the band edges' small steps from the k-mesh to the true extrema, and the spin–orbit shift", "the search could add or remove outer atoms, so the element that meets the contact needn't be the one that usually ends this face"], "electron_barrier_eV": 0.94, "hole_barrier_eV": 1.97, "hse06_band_gap_eV": 2.91, "interface_energy_J_per_m2": 1.23, "interface_energy_with_no_reservoir_J_per_m2": 1.75, "values_are": "means over the cells", "cells_without_a_result": 0, "barrier_standard_error_eV": 0.27, "barrier_standard_error_is": "from the 0.27 eV by which such a contact's cells usually scatter", "chemical_potentials_against_the_elements_eV": {"Si": -0.36, "C": -0.36, "Y": -1.08, "In": -0.36}, "cells": [{"contact_face": "(111)", "contact_strains_percent": [-5.7, -5.7], "area_angstrom2": 32.8, "formula": "C36In12Si36Y6", "electron_barrier_eV": 0.94, "hole_barrier_eV": 1.97, "interface_energy_J_per_m2": 1.23, "rough_electron_barrier_at_the_opposite_face_eV": 1.46, "k_mesh": [6, 6, 1], "largest_force_eV_per_angstrom": 0.071, "relaxation_settled": true, "thickest_mixed_layer_angstrom": 0.0, "contact_atoms": 18, "contact_atoms_over_3.6_angstrom_from_the_semiconductors": 12, "structure_from_the_learned_potential": {"lattice_angstrom": [[6.153, 0.0, 0.0], [-3.077, 5.329, 0.0], [3.177, -3.462, 36.42]], "species": ["In", "In", "In", "Y", "Y", "In", "Y", "C", "C", "C", "C", "Si", "Si", "Si", "Si", "C", "C", "C", "C", "Si", "Si", "Si", "Si", "C", "C", "C", "C", "Si", "Si", "Si", "Si", "C", "C", "C", "C", "Si", "Si", "Si", "Si", "C", "C", "C", "C", "Si", "Si", "Si", "Si", "C", "C", "C", "C", "Si", "Si", "Si", "Si", "C", "C", "C", "C", "Si", "Si", "Si", "Si", "C", "C", "C", "C", "Si", "Si", "Si", "Si", "C", "C", "C", "C", "Si", "Si", "Si", "Si", "In", "Y", "In", "In", "In", "Y", "In", "In", "In", "Y", "In"], "cartesian_positions_angstrom": [[5.852, 1.623, -15.606], [1.337, 4.278, -14.835], [2.849, 1.678, -14.878], [4.461, 4.357, -15.36], [0.03, 1.792, -12.509], [3.281, 3.664, -12.58], [3.058, -0.006, -12.111], [-0.001, 3.536, -10.443], [1.526, 0.895, -10.445], [4.627, 0.893, -10.451], [3.072, 3.549, -10.322], [-1.554, 4.43, -9.769], [1.55, 4.43, -9.782], [3.076, 1.791, -9.782], [-0.002, 1.773, -9.733], [-0.002, 1.775, -7.854], [-1.534, 4.443, -7.87], [1.532, 4.443, -7.876], [3.076, 1.769, -7.876], [4.609, 2.665, -7.238], [3.074, 5.322, -7.238], [1.542, 2.666, -7.241], [3.077, -0.001, -7.24], [-0.001, -0.002, -5.344], [4.613, 2.664, -5.344], [3.076, -0.0, -5.345], [1.538, 2.664, -5.346], [1.537, 4.44, -4.721], [3.076, 1.775, -4.721], [-1.538, 4.44, -4.721], [-0.0, 1.775, -4.722], [1.538, 4.441, -2.831], [3.077, 1.776, -2.831], [-1.538, 4.441, -2.831], [0.0, 1.776, -2.831], [0.0, 3.553, -2.204], [1.538, 0.888, -2.204], [3.077, 3.553, -2.204], [4.615, 0.888, -2.204], [0.0, 3.553, -0.317], [1.538, 0.888, -0.317], [3.077, 3.553, -0.317], [4.615, 0.888, -0.317], [0.0, 0.0, 0.314], [4.615, 2.664, 0.314], [3.077, 0.0, 0.314], [1.538, 2.664, 0.314], [0.0, 0.0, 2.206], [4.615, 2.664, 2.206], [3.077, 0.0, 2.206], [1.538, 2.664, 2.206], [0.0, 3.553, 2.831], [1.538, 0.888, 2.831], [3.077, 3.553, 2.831], [4.615, 0.888, 2.831], [0.001, 3.553, 4.721], [1.538, 0.89, 4.721], [3.076, 3.553, 4.721], [4.615, 0.889, 4.73], [1.538, 4.437, 5.348], [3.073, 1.779, 5.348], [-1.538, 4.442, 5.34], [0.004, 1.779, 5.348], [-1.539, 4.443, 7.228], [1.539, 4.435, 7.246], [3.07, 1.782, 7.247], [0.006, 1.781, 7.247], [-1.538, 2.668, 7.853], [0.0, 5.329, 7.854], [3.076, 5.33, 7.855], [1.538, 2.667, 7.897], [0.002, 5.328, 9.74], [3.073, 5.328, 9.741], [-1.54, 2.671, 9.743], [1.538, 2.665, 9.859], [-1.539, 4.456, 10.369], [3.111, 1.755, 10.408], [-0.036, 1.755, 10.41], [1.537, 4.484, 10.432], [4.609, 0.998, 12.741], [1.534, 2.634, 12.836], [-1.522, 4.114, 12.969], [3.032, 5.271, 15.235], [0.023, 5.291, 15.322], [4.632, 2.631, 15.714], [1.566, 2.547, 15.939], [-1.486, 4.659, 18.181], [3.232, 1.943, 18.606], [1.591, 4.536, 18.417], [0.038, 1.841, 18.377]]}, "structure_relaxed_in_r2scan": {"lattice_angstrom": [[6.153, 0.0, 0.0], [-3.077, 5.329, 0.0], [3.19, -3.485, 36.465]], "species": ["In", "In", "In", "Y", "Y", "In", "Y", "C", "C", "C", "C", "Si", "Si", "Si", "Si", "C", "C", "C", "C", "Si", "Si", "Si", "Si", "C", "C", "C", "C", "Si", "Si", "Si", "Si", "C", "C", "C", "C", "Si", "Si", "Si", "Si", "C", "C", "C", "C", "Si", "Si", "Si", "Si", "C", "C", "C", "C", "Si", "Si", "Si", "Si", "C", "C", "C", "C", "Si", "Si", "Si", "Si", "C", "C", "C", "C", "Si", "Si", "Si", "Si", "C", "C", "C", "C", "Si", "Si", "Si", "Si", "In", "Y", "In", "In", "In", "Y", "In", "In", "In", "Y", "In"], "cartesian_positions_angstrom": [[5.868, 1.632, -15.591], [1.32, 4.264, -14.818], [2.853, 1.669, -14.859], [4.428, 4.352, -15.384], [0.034, 1.786, -12.476], [3.297, 3.672, -12.579], [3.065, -0.012, -12.08], [0.001, 3.533, -10.438], [1.522, 0.898, -10.438], [4.633, 0.897, -10.45], [3.072, 3.548, -10.34], [-1.559, 4.428, -9.768], [1.558, 4.428, -9.78], [3.076, 1.798, -9.781], [-0.002, 1.775, -9.719], [-0.001, 1.775, -7.851], [-1.535, 4.443, -7.87], [1.534, 4.444, -7.875], [3.078, 1.77, -7.875], [4.61, 2.666, -7.24], [3.075, 5.323, -7.24], [1.543, 2.667, -7.243], [3.077, -0.0, -7.242], [-0.0, -0.001, -5.344], [4.614, 2.665, -5.344], [3.076, -0.0, -5.344], [1.539, 2.665, -5.346], [1.537, 4.441, -4.721], [3.076, 1.775, -4.721], [-1.538, 4.441, -4.721], [-0.0, 1.776, -4.723], [1.538, 4.441, -2.831], [3.077, 1.776, -2.831], [-1.538, 4.441, -2.831], [0.0, 1.776, -2.831], [0.0, 3.553, -2.204], [1.538, 0.888, -2.204], [3.077, 3.553, -2.204], [4.615, 0.888, -2.204], [0.0, 3.553, -0.317], [1.538, 0.888, -0.317], [3.077, 3.553, -0.317], [4.615, 0.888, -0.317], [0.0, 0.0, 0.314], [4.615, 2.664, 0.314], [3.077, 0.0, 0.314], [1.538, 2.664, 0.314], [0.0, 0.0, 2.206], [4.615, 2.664, 2.206], [3.077, 0.0, 2.206], [1.538, 2.664, 2.206], [0.0, 3.553, 2.831], [1.538, 0.888, 2.831], [3.077, 3.553, 2.831], [4.615, 0.888, 2.831], [-0.001, 3.55, 4.719], [1.538, 0.887, 4.718], [3.076, 3.551, 4.719], [4.614, 0.886, 4.73], [1.537, 4.434, 5.348], [3.071, 1.776, 5.348], [-1.539, 4.44, 5.34], [0.004, 1.776, 5.348], [-1.54, 4.438, 7.223], [1.536, 4.43, 7.244], [3.068, 1.774, 7.243], [0.004, 1.774, 7.243], [-1.54, 2.663, 7.852], [-0.004, 5.321, 7.862], [3.076, 5.321, 7.861], [1.536, 2.66, 7.897], [-0.005, 5.316, 9.748], [3.075, 5.316, 9.746], [-1.542, 2.665, 9.729], [1.535, 2.657, 9.862], [-1.542, 4.437, 10.379], [3.116, 1.744, 10.408], [-0.046, 1.743, 10.41], [1.536, 4.48, 10.447], [4.616, 1.075, 12.751], [1.528, 2.651, 12.809], [-1.548, 4.163, 12.979], [3.021, 5.29, 15.236], [0.032, 5.31, 15.282], [4.635, 2.652, 15.723], [1.561, 2.534, 15.922], [-1.447, 4.651, 18.213], [3.225, 1.959, 18.629], [1.628, 4.585, 18.403], [0.072, 1.886, 18.403]]}}], "notes_on_the_results": {"notes": ["the search could add or remove atoms at the chemical potentials given, as if from a reservoir, and the interface energy includes what that gained; had the two crystals been their only source, with pure elements left over, the same cells would give 1.75 J/m², or less if those elements reacted in turn"]}, "run_times": ["structure search with the learned potential PET-MAD (90 atoms): 294 s on 16 vCPUs (Intel Xeon).", "r²SCAN relaxation in our DFT code (90 atoms): 100 s on 16 vCPUs (AMD EPYC).", "r²SCAN single point in our DFT code (90 atoms): 126 s on 16 vCPUs (AMD EPYC)."]}